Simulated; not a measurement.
{"material": "amorphous SiO₂/largely crystalline HfO₂ with an oxide layer of 50% Mg and 50% Y", "family": "dipole layers between amorphous silica and largely crystalline hafnia", "design": {"dopant": "Mg", "codopant": "Y", "share": 50}, "added_cations_1e14_per_cm2": {"Mg": 3.63, "Y": 3.63}, "method": "Learned potentials made this structure. NEP89 quenched the two films, and PET-MAD relaxed them, and then, with every mass set to 25 u, melted the middle of the stack at 5000 K, held it at 3200 K for 4.5 ps, cooled it to 1400 K in 9 ps and then to 100 K, and relaxed it. r²SCAN at 500 eV (PAW, Γ point, dipole correction) then relaxed it for up to 12 steps, towards 0.12 eV/Å. Atoms tagged 0 stayed where the potentials put them, and those tagged 2 moved as one body. The undoped stacks' and crystalline oxides' values were calculated beforehand in the DFT code, with the same PAW files. A threshold shift is the vacuum step of a blank, which is the same stack with a layer of HfO₂, less this stack's.", "check_against_measurements": "This method missed its check: for six elements, differences between mean shifts were 0.32 V off, where 0.25 was allowed and predicting no change gives 0.44. That supports a large change's direction, and not its size. The other quantities are unchecked. Measured with Y alone, in other stacks: −0.14 V for 0.1 nm of its oxide, and −0.22 V for 0.7 nm (Zheng et al., IEEE Transactions on Electron Devices, 2022).", "limits": "There is no silicon channel, gate metal or fixed charge, and the layer was put at the interface by hand. The potentials have no explicit long-range electrostatics. PET-MAD's energies favour large dipoles more than r²SCAN's do, so it probably exaggerates differences between layers. The slab's free faces can set its gap. The melt's height is fixed by an assumed volume for each oxide, which the added thickness mostly repeats.", "note": "This is one small glass. Its step scatters from glass to glass by 0.6 to 1.2 V, depending on the layer, so only the mean of many is a prediction. A state's shares are as the DFT code divides it among the atoms, and another division would give other shares.", "zero_of_the_shifts": "The blank only adds HfO₂ to HfO₂, which should shift nothing, yet its vacuum step lies 0.26 ± 0.05 V from that of the stack with no layer, for an unknown cause. So the zero of these shifts is unsure by about that much, and those from the blank were mostly more negative than the measured ones.", "threshold_shift_of_all_cells_V": {"mean": -0.422, "standard_error": 0.072, "cells": 128, "mean_from_the_stack_with_no_layer": -0.158}, "r2SCAN": {"vacuum_step_hafnia_less_silica_eV": -0.431, "slab_gap_eV": 4.132, "highest_filled_state_shares": {"O": 0.93, "Si": 0.0, "Hf": 0.05, "Mg": 0.0, "Y": 0.01}, "lowest_empty_state_shares": {"O": 0.38, "Si": 0.0, "Hf": 0.62, "Mg": 0.0, "Y": 0.0}, "threshold_shift_V": -0.624, "largest_force_left_eV_per_angstrom": 0.085, "dopants": {"Mg": {"effective_coordination_number": 4.16, "oxygen_bond_angstrom": 1.976, "share_of_its_oxygens_on_Si": 0.79, "share_of_its_oxygens_on_Hf": 0.29}, "Y": {"effective_coordination_number": 5.26, "oxygen_bond_angstrom": 2.256, "share_of_its_oxygens_on_Si": 0.44, "share_of_its_oxygens_on_Hf": 0.56}}, "Si_O_Si_bridges": 42, "oxygens_on_one_Si": 12, "O_O_bonds": 0}, "structure_from_the_learned_potentials": {"cell_angstrom": [10.5, 10.5, 29.0], "elements": "O Si O O O Si Si Si Si O O Si O O Si O O Si O O O Si O O O O O Si Si Si O O O O O Si O Si O Si O O O Si Si O O O Si Si O O Si O Si O O O O O O Si O O Si O O O O O O Si Hf O O Hf O Hf O Hf O O Hf O Hf O O O O O Hf Hf Hf O O Hf O O O Hf O Hf O Hf O O O O Hf Hf Hf Hf O Hf O O O Hf O O O O O Hf O Hf O O O O Hf O O O O Hf O O O O O Hf O O O O Mg O O O Y Y O Mg O Mg Y Mg O O O Y", "tags": "000101101000011110101101111000110100010111000001100111101000011001010111222211211122221111112221221122221111221112222112212122111112211121222211111111111111111111", "positions_angstrom": [[9.705, 2.914, 5.462], [5.353, 4.503, 6.873], [2.316, 9.972, 5.987], [6.594, 3.551, 10.635], [0.91, 6.389, 7.803], [9.187, 6.358, 12.571], [4.875, 1.137, 13.455], [0.956, 6.766, 6.204], [1.624, 7.268, 11.788], [6.154, 0.969, 8.069], [7.594, 1.298, 5.9], [10.492, 2.656, 8.613], [0.578, 3.699, 7.517], [7.639, 8.562, 10.315], [5.176, 2.762, 11.023], [1.496, 7.327, 10.159], [2.323, 10.321, 10.455], [9.18, 1.547, 6.239], [5.451, 10.006, 10.134], [6.654, 5.392, 6.494], [1.832, 3.584, 11.861], [2.451, 10.238, 12.123], [1.204, 1.643, 8.99], [1.497, 0.93, 12.743], [2.481, 6.298, 19.746], [5.657, 1.85, 12.213], [9.171, 4.718, 13.088], [7.882, 5.614, 7.499], [3.874, 9.891, 6.524], [2.011, 6.292, 8.988], [0.253, 6.767, 12.471], [6.282, 6.252, 10.101], [5.508, 2.968, 6.356], [2.744, 6.097, 12.036], [10.183, 0.298, 5.889], [0.75, 9.684, 6.452], [4.953, 0.424, 5.821], [7.701, 7.061, 9.862], [9.308, 1.839, 7.837], [2.788, 4.679, 11.235], [10.307, 0.121, 10.552], [4.297, 4.09, 11.308], [0.666, 5.363, 5.38], [6.073, 1.426, 6.503], [3.725, 6.947, 6.686], [9.153, 5.271, 6.655], [5.13, 4.514, 8.494], [2.323, 4.883, 9.688], [9.627, 3.92, 14.537], [10.303, 4.247, 6.196], [4.221, 5.457, 6.228], [10.052, 3.357, 9.954], [1.034, 0.049, 9.459], [7.768, 0.465, 11.026], [6.31, 4.744, 9.547], [3.804, 10.355, 8.088], [9.491, 2.076, 12.098], [2.442, 7.147, 5.75], [4.506, 8.368, 6.449], [0.769, 9.697, 8.086], [0.193, 8.203, 5.986], [6.738, 9.699, 11.086], [3.893, 2.316, 14.006], [7.91, 7.113, 8.15], [4.909, 0.551, 9.037], [2.011, 8.697, 12.438], [7.689, 4.542, 8.72], [4.476, 1.922, 9.828], [3.37, 6.848, 8.282], [3.914, 10.499, 12.751], [8.681, 6.2, 10.948], [9.195, 0.524, 11.781], [0.796, 6.388, 23.181], [0.788, 2.386, 21.613], [0.796, 4.911, 21.797], [4.294, 1.134, 23.193], [9.481, 0.948, 19.667], [2.399, 10.232, 17.701], [2.546, 5.237, 23.613], [0.714, 2.14, 19.408], [4.604, 5.854, 18.423], [6.029, 0.829, 19.856], [6.044, 3.797, 22.087], [6.046, 10.486, 23.62], [0.792, 1.131, 23.193], [7.792, 10.164, 21.799], [4.532, 0.78, 17.669], [2.505, 0.968, 19.35], [0.799, 8.857, 17.836], [7.556, 5.798, 18.319], [6.056, 4.424, 18.05], [4.34, 1.836, 19.58], [7.794, 6.387, 23.184], [4.291, 7.634, 21.606], [0.794, 10.166, 21.792], [9.51, 4.761, 18.258], [2.543, 2.428, 23.568], [7.789, 2.387, 21.608], [7.578, 0.662, 17.899], [9.492, 10.064, 18.063], [6.047, 7.677, 23.561], [7.793, 1.135, 23.192], [4.295, 10.162, 21.804], [2.544, 3.795, 22.092], [9.54, 3.538, 19.937], [2.852, 4.346, 16.404], [0.536, 0.889, 17.732], [9.654, 6.252, 19.638], [6.044, 9.049, 22.089], [9.543, 9.052, 22.078], [5.983, 9.693, 17.878], [2.663, 4.761, 18.421], [6.25, 9.205, 16.083], [4.295, 6.382, 23.188], [2.538, 7.68, 23.558], [9.536, 2.431, 23.569], [7.79, 7.637, 21.599], [0.83, 7.475, 19.371], [2.472, 8.794, 19.977], [9.545, 5.242, 23.611], [4.293, 4.911, 21.798], [4.221, 3.311, 18.266], [9.544, 7.682, 23.548], [4.085, 7.561, 19.478], [4.291, 2.383, 21.608], [2.543, 9.048, 22.084], [9.133, 10.319, 15.944], [0.722, 3.533, 17.939], [2.29, 0.634, 15.907], [6.02, 8.372, 19.746], [7.963, 7.435, 19.489], [9.545, 10.487, 23.609], [6.044, 5.235, 23.612], [9.601, 8.776, 19.906], [4.008, 8.788, 17.897], [7.735, 1.984, 19.538], [2.54, 10.485, 23.612], [7.975, 3.253, 17.897], [7.794, 4.914, 21.796], [0.796, 7.636, 21.595], [6.041, 2.428, 23.562], [9.542, 3.799, 22.092], [6.161, 3.498, 19.895], [9.34, 10.216, 13.168], [7.96, 8.634, 17.968], [0.709, 3.42, 14.536], [0.702, 2.223, 11.175], [8.9, 2.496, 14.742], [2.4, 3.489, 19.999], [5.959, 0.866, 14.599], [7.582, 9.144, 14.367], [0.126, 0.837, 14.875], [5.904, 3.444, 16.3], [1.029, 4.717, 16.142], [6.403, 9.32, 12.575], [2.155, 2.72, 13.496], [3.908, 2.427, 16.204], [8.658, 3.634, 11.273], [9.57, 4.847, 15.872], [0.874, 5.964, 17.795], [8.341, 7.244, 13.539], [7.346, 1.83, 16.047]]}, "structure_after_r2SCAN": {"cell_angstrom": [10.5, 10.5, 29.0], "elements": "O Si O O O Si Si Si Si O O Si O O Si O O Si O O O Si O O O O O Si Si Si O O O O O Si O Si O Si O O O Si Si O O O Si Si O O Si O Si O O O O O O Si O O Si O O O O O O Si Hf O O Hf O Hf O Hf O O Hf O Hf O O O O O Hf Hf Hf O O Hf O O O Hf O Hf O Hf O O O O Hf Hf Hf Hf O Hf O O O Hf O O O O O Hf O Hf O O O O Hf O O O O Hf O O O O O Hf O O O O Mg O O O Y Y O Mg O Mg Y Mg O O O Y", "tags": "000101101000011110101101111000110100010111000001100111101000011001010111222211211122221111112221221122221111221112222112212122111112211121222211111111111111111111", "positions_angstrom": [[9.705, 2.914, 5.462], [5.353, 4.503, 6.873], [2.316, 9.972, 5.987], [6.538, 3.516, 10.629], [0.91, 6.389, 7.803], [9.08, 6.207, 12.508], [4.665, 0.983, 13.358], [0.956, 6.766, 6.204], [1.505, 7.171, 11.802], [6.154, 0.969, 8.069], [7.594, 1.298, 5.9], [10.492, 2.656, 8.613], [0.578, 3.699, 7.517], [7.63, 8.559, 10.27], [5.117, 2.738, 11.046], [1.435, 7.276, 10.17], [2.216, 10.231, 10.429], [9.18, 1.547, 6.239], [5.396, 9.946, 10.08], [6.654, 5.392, 6.494], [1.767, 3.551, 11.87], [2.273, 10.142, 12.086], [1.204, 1.643, 8.99], [1.346, 0.852, 12.681], [1.988, 5.795, 19.573], [5.542, 1.795, 12.236], [8.934, 4.552, 12.955], [7.882, 5.614, 7.499], [3.874, 9.891, 6.524], [2.011, 6.292, 8.988], [0.167, 6.56, 12.476], [6.264, 6.244, 10.087], [5.508, 2.968, 6.356], [2.68, 6.058, 12.057], [10.183, 0.298, 5.889], [0.75, 9.684, 6.452], [4.953, 0.424, 5.821], [7.685, 7.053, 9.842], [9.308, 1.839, 7.837], [2.734, 4.645, 11.251], [10.187, 0.095, 10.45], [4.248, 4.065, 11.328], [0.666, 5.363, 5.38], [6.073, 1.426, 6.503], [3.725, 6.947, 6.686], [9.153, 5.271, 6.655], [5.13, 4.514, 8.494], [2.32, 4.875, 9.688], [9.216, 3.634, 14.376], [10.303, 4.247, 6.196], [4.221, 5.457, 6.228], [10.028, 3.344, 9.95], [0.968, 0.046, 9.442], [7.64, 0.442, 11.007], [6.302, 4.733, 9.55], [3.804, 10.355, 8.088], [9.405, 1.978, 12.041], [2.442, 7.147, 5.75], [4.506, 8.368, 6.449], [0.769, 9.697, 8.086], [0.193, 8.203, 5.986], [6.666, 9.636, 11.036], [3.642, 2.11, 13.912], [7.91, 7.113, 8.15], [4.909, 0.551, 9.037], [1.791, 8.624, 12.445], [7.689, 4.542, 8.72], [4.452, 1.906, 9.827], [3.37, 6.848, 8.282], [3.779, 10.351, 12.596], [8.664, 6.176, 10.874], [9.099, 0.434, 11.711], [0.277, 5.846, 22.988], [0.268, 1.844, 21.42], [0.276, 4.37, 21.604], [3.775, 0.592, 23.0], [8.986, 0.453, 19.449], [1.933, 9.752, 17.522], [2.026, 4.696, 23.42], [0.213, 1.669, 19.208], [4.099, 5.376, 18.231], [5.544, 0.327, 19.712], [5.524, 3.256, 21.894], [5.527, 9.944, 23.426], [0.273, 0.589, 23.0], [7.273, 9.623, 21.606], [4.046, 0.269, 17.526], [1.994, 0.475, 19.153], [0.302, 8.421, 17.653], [7.048, 5.344, 18.15], [5.564, 3.974, 17.906], [3.859, 1.315, 19.405], [7.275, 5.845, 22.99], [3.771, 7.093, 21.412], [0.275, 9.624, 21.598], [9.014, 4.296, 18.093], [2.023, 1.886, 23.374], [7.27, 1.846, 21.414], [7.041, 0.202, 17.699], [9.012, 9.612, 17.861], [5.527, 7.135, 23.368], [7.274, 0.594, 22.998], [3.776, 9.62, 21.611], [2.025, 3.254, 21.898], [9.043, 3.035, 19.753], [2.364, 3.832, 16.217], [0.044, 0.464, 17.483], [9.157, 5.776, 19.444], [5.524, 8.507, 21.896], [9.024, 8.51, 21.884], [5.497, 9.183, 17.629], [2.182, 4.264, 18.255], [5.749, 8.687, 15.843], [3.775, 5.84, 22.995], [2.018, 7.138, 23.365], [9.017, 1.89, 23.376], [7.27, 7.095, 21.405], [0.338, 6.993, 19.18], [1.967, 8.294, 19.77], [9.026, 4.701, 23.418], [3.774, 4.369, 21.605], [3.735, 2.824, 18.118], [9.025, 7.141, 23.355], [3.581, 7.069, 19.28], [3.771, 1.842, 21.415], [2.023, 8.506, 21.89], [8.67, 10.034, 15.76], [0.219, 3.097, 17.762], [1.886, 0.205, 15.738], [5.52, 7.866, 19.521], [7.469, 6.98, 19.285], [9.026, 9.946, 23.416], [5.525, 4.694, 23.418], [9.096, 8.287, 19.704], [3.502, 8.29, 17.686], [7.228, 1.481, 19.361], [2.02, 9.944, 23.419], [7.507, 2.807, 17.748], [7.274, 4.373, 21.603], [0.277, 7.095, 21.401], [5.522, 1.887, 23.369], [9.023, 3.258, 21.899], [5.661, 2.985, 19.715], [9.221, 10.041, 13.035], [7.485, 8.176, 17.739], [0.288, 3.137, 14.417], [0.633, 2.183, 11.186], [8.453, 2.23, 14.514], [1.878, 2.979, 19.804], [5.624, 0.547, 14.552], [7.27, 8.848, 14.318], [-0.204, 0.572, 14.798], [5.451, 3.038, 16.171], [0.574, 4.387, 16.0], [6.264, 9.167, 12.471], [1.913, 2.679, 13.537], [3.515, 1.933, 16.09], [8.555, 3.489, 11.194], [9.097, 4.504, 15.744], [0.424, 5.544, 17.616], [8.215, 7.069, 13.476], [7.014, 1.524, 15.926]]}, "run_times": ["melt and quench of 2 cells with the learned potential PET-MAD, 64 runs (162 atoms): 3,751 to 5,517 s each on 4 vCPUs (AMD EPYC).", "r²SCAN relaxation, 128 runs (162 atoms): 134 to 1,151 s each on 16 vCPUs (AMD EPYC, Intel Xeon).", "HSE06 single point, 4 runs (162 atoms): 426 to 586 s each on 16 vCPUs (AMD EPYC)."]}